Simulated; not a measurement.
{"formula": "Ba4CaCu2V4F28", "space_group": "C2", "property": "relaxed structure and formation energy", "method": {"name": "r²SCAN+U (U = 1 eV on V)", "program": "dft", "known_error": "On oxides and halides with a U in our tests, it missed measured formation enthalpies by 0.03 eV per atom and volumes by 1% on average. Its competing phases and elements may have used any of our builds. Put on one zero, their energies agreed within 0.13 meV per atom in nine of ten, but about one magnetic run in fifty ended in another state."}, "notes": ["The hull is built from a list of measured and predicted phases of these elements, in the same method. Most of those were relaxed by a learned potential and then loosely by DFT, which in a few left the potential's cell as it was.", "The energies of the metals with a U, and of O₂, F₂ and Cl₂, each have a shift that is fitted to measured formation enthalpies.", "In our tests on fluorides of Cr and Co, the method favoured the metal's higher valence by about 0.2 eV per metal atom, which bears on the energy above the hull.", "A label such as Ba1 counts that element's sites, in the structure's order.", "Our list of phases has no other structure of this formula, so none was compared.", "The relaxed crystal is itself among the listed phases, one from the Materials Project.", "r²SCAN+U can choose the wrong magnetic order, or give one to a crystal that really has none."], "caution": "Some of these results are doubtful; see the notes after them.", "values": {"formation_energy_eV_per_atom": -3.379, "energy_above_hull_meV_per_atom": 23, "band_gap_eV": 0.57, "gap_is_direct": true, "least_direct_gap_eV": 0.57, "density_g_per_cm3": 4.39, "volume_Å3_per_atom": 14.09, "magnetic_order": "ferrimagnetic", "kind_of_order_is_decided_in_this_method": false, "net_moment_μB_per_formula_unit": 4.0, "dimensions_of_bonding": 3, "is_polar": true, "nearest_neighbours_Å": {"V–F": 1.76, "Cu–F": 1.83, "Ca–F": 2.29, "Ba–F": 2.58}, "neighbours": {"Ba1": "11 F at 2.58 to 3.24 Å [1 more F at 3.52 Å]", "Ba2": "12 F at 2.68 to 3.27 Å [distorted BaF₁₂ anticuboctahedron; 1 more F at 3.90 Å]", "Ca": "8 F at 2.29 to 2.52 Å", "Cu": "6 F (4 at 1.83 to 1.99 and 2 at 2.40 to 2.42 Å) [CuF₆ octahedron, uneven bonds, angles 81 to 102°]", "V1": "6 F at 1.76 to 1.92 Å [VF₆ octahedron, angles 81 to 103°]", "V2": "6 F (2 at 1.90, 2 at 1.92 and 2 at 1.99 Å) [VF₆ octahedron, angles 85 to 100°]", "F1": "1 V at 1.76 Å and 1 Ba at 2.75 Å", "F2": "1 V at 1.90 Å, 1 Ca at 2.33 Å and 1 Ba at 2.68 Å", "F3": "1 Cu at 1.89 Å, 1 Ca at 2.29 Å and 1 Ba at 2.73 Å", "F4": "1 Cu at 1.83 Å and 1 Ba at 2.58 Å", "F5 and F6": "1 Cu at 1.95 to 1.99 Å, 1 V at 1.91 to 1.99 Å (Cu–F–V 132 to 134°) and 1 Ba at 2.76 to 2.95 Å", "F7": "1 V at 1.92 Å, 1 Ca at 2.32 Å and 2 Ba at 2.93 and 3.27 Å", "F8 and F14": "1 V at 1.81 to 1.90 Å and 2 Ba at 2.73 to 3.24 Å", "F9 and F10": "1 V at 1.92 Å, 1 Cu at 2.40 to 2.42 Å (V–F–Cu 122°) and 2 Ba at 2.79 to 2.96 Å", "F11": "1 V at 1.99 Å, 1 Ca at 2.52 Å and 2 Ba at 2.72 and 2.85 Å", "F12": "1 V at 1.87 Å and 2 Ba at 2.70 and 2.77 Å", "F13": "1 V at 1.85 Å and 3 Ba (1 at 2.83, 1 at 3.09 and 1 at 3.11 Å)"}, "shortest_distances_of_other_pairs_Å": {"Ca–V": 3.41, "Ba–V": 3.56, "Cu–V": 3.6, "Ca–Cu": 3.77, "Ba–Cu": 3.8}, "lowest_mixture_of_other_formulas": [{"formula": "Ba2CaCuV2F14", "space_group": "C2/c", "share_of_atoms": 0.513, "formation_energy_eV_per_atom": -3.505, "structure_is_from": "the Materials Project"}, {"formula": "BaVF6", "space_group": "R-3m", "share_of_atoms": 0.41, "formation_energy_eV_per_atom": -3.564, "structure_is_by_analogy": true}, {"formula": "CuF2", "space_group": "P2_1/c", "share_of_atoms": 0.077, "formation_energy_eV_per_atom": -1.847, "structure_is_from": "the Materials Project"}], "energy_above_that_mixture_meV_per_atom": 23}, "structure": {"cell": {"a": 13.881, "b": 5.339, "c": 14.839, "beta": 92.15}, "sites": [["Ba", "4c", 0.1841, 0, 0.371], ["Ba", "4c", 0.1871, 0.1314, 0.8724], ["Ca", "2a", 0, 0.6378, 0], ["Cu", "4c", 0.0072, 0.5559, 0.2527], ["V", "4c", 0.1219, 0.0295, 0.6288], ["V", "4c", 0.1227, 0.0803, 0.1235], ["F", "4c", 0.0037, 0.1158, 0.5948], ["F", "4c", 0.0068, -0.0137, 0.9058], ["F", "4c", 0.0488, 0.4958, 0.8632], ["F", "4c", 0.068, 0.6229, 0.3618], ["F", "4c", 0.0866, 0.2594, 0.2347], ["F", "4c", 0.0753, 0.8569, 0.7315], ["F", "4c", 0.1214, 0.3544, 0.0398], ["F", "4c", 0.1408, 0.7481, 0.5641], ["F", "4c", 0.1413, 0.7927, 0.2003], ["F", "4c", 0.1324, 0.3237, 0.7025], ["F", "4c", 0.16, 0.8561, 0.0233], ["F", "4c", 0.1799, 0.2082, 0.537], ["F", "4c", 0.2432, 0.9709, 0.6811], ["F", "4c", 0.2453, 0.6491, 0.8483]], "relaxed_in": "r²SCAN+U (U = 1 eV on V)", "before_relaxation": {"source": "a calculated one from the Materials Project", "space_group": "C2", "cell": {"a": 14.237, "b": 5.443, "c": 15.184, "beta": 91.39}, "sites": [["Ba", "4c", 0.1804, 0, 0.3767], ["Ba", "4c", 0.1864, 0.163, 0.8748], ["Ca", "2a", 0, 0.6631, 0], ["Cu", "4c", 0.0022, 0.5845, 0.2502], ["V", "4c", 0.1235, 0.0631, 0.6221], ["V", "4c", 0.1238, 0.1076, 0.1246], ["F", "4c", 0.0018, 0.1499, 0.602], ["F", "4c", 0.0068, 0.0041, 0.9036], ["F", "4c", 0.0535, 0.522, 0.8631], ["F", "4c", 0.0566, 0.6501, 0.3585], ["F", "4c", 0.082, 0.2925, 0.2339], ["F", "4c", 0.0858, 0.8718, 0.7276], ["F", "4c", 0.1154, 0.3783, 0.0375], ["F", "4c", 0.1249, 0.7982, 0.5439], ["F", "4c", 0.146, 0.8245, 0.2038], ["F", "4c", 0.148, 0.334, 0.7032], ["F", "4c", 0.1593, 0.8848, 0.0256], ["F", "4c", 0.1715, 0.2644, 0.5309], ["F", "4c", 0.2472, 0.9736, 0.6509], ["F", "4c", 0.2485, 0.695, 0.852]]}}, "notes_on_the_results": {"notes": ["DFT reaches this structure both by itself and after a learned potential has taken the relaxation's first steps. No distortion of lower symmetry was looked for, except any that an order of spins or orbitals brings, so the crystal may be unstable against one.", "The crystal's relaxation moved far from the starting structure.", "Through its 11 F, Ba1 shares faces with 1 Ba and 1 V, edges with 2 Ba, 1 Cu and 3 V, and corners with 3 Ba, 2 Cu and 1 V. Through its 12 F, Ba2 shares faces with 1 Ba and 2 V, edges with 2 Ba, 3 Ca, 1 Cu and 2 V, and corners with 3 Ba, 2 Cu and 1 V. Through its 8 F, Ca shares edges with 6 Ba and 2 V, and corners with 2 Cu and 2 V. Through its 6 F, Cu shares edges with 2 Ba, and corners with 4 Ba, 1 Ca and 4 V. Through its 6 F, V1 shares faces with 2 Ba, edges with 2 Ba, and corners with 1 Ba and 2 Cu. Through its 6 F, V2 shares a face with 1 Ba, edges with 3 Ba and 1 Ca, and corners with 1 Ba, 1 Ca and 2 Cu.", "The formation energy is relative to bcc Ba, fcc Ca, fcc Cu, V's fitted energy and F₂'s fitted energy.", "The magnetic order is undecided, since the lowest states are too close to rank with confidence.", "Occupations of the d shells' natural orbitals, out of 1 for each spin, with U = 1 eV on V: V1, majority 0.98, 0.31, 0.27, 0.20, 0.19 and minority 0.28, 0.25, 0.17, 0.16, 0.12; V2, majority 0.99, 0.98, 0.23, 0.18, 0.12 and minority 0.20, 0.17, 0.10, 0.07 × 2.", "The electrons with a U may settle in several states, and this is the lowest that a search found in this cell.", "The band gap is direct, at the zone-boundary point k = (1, 0, 0). Both edges of the gap belong to the majority spin. The conduction bands are as low at the zone-boundary point k = (1, 0, −0.5), to within 0.01 eV. Here k is in the reciprocal axes of the conventional cell.", "The crystal has moments on Cu, which has no U, and in our tests on such compounds the gap in r²SCAN+U was typically a third of HSE06's."]}, "run_times": {"relaxation_and_ground_state": ["The learned potential PET-OMat, first guess at the structure, which DFT may not use (39 atoms): 17 s on 4 vCPUs (AMD EPYC).", "r²SCAN+U single point, 7 runs (39 atoms, spin-polarised): from 36 s (12 k-points, light settings) to 7.8 min (80 k-points) on 4 vCPUs, summing to 25 min.", "r²SCAN+U single point, 2 runs (39 atoms, spin-polarised): 7 s (80 k-points) and 8 s (96 k-points) on one H100 GPU.", "r²SCAN+U single point, 52 runs: from 22 s (39 atoms, 40 k-points, light settings) to 3.1 min (39 atoms, 80 k-points, spin-polarised) on 16 vCPUs, summing to 62 min.", "r²SCAN+U search for the lowest filling of the orbitals, 3 runs (39 atoms, spin-polarised, light settings): from 2.9 min (9 k-points) to 27 min (5 k-points) on 4 vCPUs, summing to 41 min.", "r²SCAN+U relaxation, 3 runs (39 atoms, 40 k-points, spin-polarised): from 3.1 min (9 steps) to 3.5 min (7 steps) on 16 vCPUs, summing to 10 min.", "r²SCAN+U relaxation (39 atoms, 24 k-points, spin-polarised, 9 steps): 10 s on one H100 GPU.", "r²SCAN+U single point with band energies (39 atoms, 80 k-points, bands at 98 k-points, spin-polarised): 2.8 min on 16 vCPUs (AMD EPYC).", "r²SCAN+U single point with band energies (39 atoms, 80 k-points, bands at 44 k-points, spin-polarised): 8 s on one H100 GPU.", "Together these used 24 vCPU-hours and 33 s of an H100."]}}